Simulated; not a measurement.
{"formula": "Na4Hf2Ge3O12", "space_group": "R-3c", "property": "lattice thermal conductivity", "of": {"temperature_K": 600}, "method": {"name": "the phonons' Boltzmann equation with three-phonon, four-phonon and isotope scattering, and wave-like tunnelling between branches, on forces from r²SCAN", "program": "The DFT code, phono3py 4.13 and FourPhonon 1.3, with our own scripts for the force constants", "known_error": "In our tests near 300 K, some in PBEsol, crystals that were too anharmonic for this method or had imaginary modes came out at 0.3 to 4 times the measured value."}, "notes": ["An element's sites are numbered in the order in which the structure lists them.", "Wavevectors q are in the reciprocal axes of the conventional cell.", "The values leave out spin–orbit coupling.", "The remaining notes are on the crystal's structure and ground state.", "The gap in r²SCAN is typically 20 to 30% too narrow, by our tests."], "caution": "Some of these results are doubtful; see the notes after them.", "values": {"conductivity_W_per_m_K": null}, "structure": {"cell": {"a": 9.455, "c": 22.271}, "sites": [["Na", "6b", 0, 0, 0], ["Na", "18e", 0.3788, 0, 0.25], ["Hf", "12c", 0, 0, 0.1435], ["Ge", "18e", 0.7054, 0, 0.25], ["O", "36f", 0.019, 0.1784, 0.4188], ["O", "36f", 0.0162, 0.1965, 0.6863]], "relaxed_in": "r²SCAN", "starting_structure": "a measured one from the Crystallography Open Database"}, "ground_state": {"method": "r²SCAN", "program": "dft", "energy_above_hull_meV_per_atom": 9, "magnetic_order": "none"}, "notes_on_the_results": {"notes": ["The conductivity isn't settled, since at 600 K the calculated widths of its phonons are on average 39.8% of their frequencies, counting none as over 100%, and we trust this perturbation theory only up to 8%. Without four-phonon scattering, whose calculated rates are unsure once they are so high, the mean width would be 19.4%. The fitted force constants give no imaginary phonon.", "The solution itself came to 0.88 W/(m K), as a mean over directions. That and the figures below may be far off, and count as no values. In our tests, crystals that were too anharmonic mostly came out at 0.4 to 0.9 times their measured conductivities, but CuI at 4 times. The force constants were fitted to the forces in 34 randomly displaced supercells, with Born charges found by perturbation theory with r²SCAN.", "By direction, the solution came to 0.84 W/(m K) in the plane of a and b, and 0.96 along c.", "The heat capacity is 2.80 MJ/(m³ K). In displacements as large as classical thermal motion's, the cubic forces are 22% of the harmonic ones. The strongest bonds set that figure, which says little of a loosely held atom. Over all the modes, most of which carry little heat, the phonons' widths are on average 39.8% of their frequencies, and would be 19.4% without four-phonon scattering. Four-phonon collisions make 38% of the scattering of those that carry the heat.", "Half of the heat is carried by phonons below 210 cm⁻¹, and nine tenths below 482, in a spectrum that reaches 957 and whose widest gap runs from 501 to 732. Half is carried by free paths of over 0.17 nm, in modes that hold 4.9% of the heat capacity. Half is carried by phonons that are faster than 1.5 km/s, and half by those that live longer than 0.14 ps. These medians follow whichever modes still carry the heat, so more scattering can raise them.", "By frequency, in steps of 100 cm⁻¹ from zero, the shares of the heat are 36, 13, 10, 13, 21, 0, 0 and 3%, with 4% above 800. By branch, counted from the lowest at each wavevector, the first 6 carry 6, 10, 1, 1, 1 and 7%, and the other 120 together 76%.", "These are the 8 modes with the largest shares of the heat on this mesh of 225 wavevectors, each with its number of equivalent wavevectors, its frequency, speed and lifetime, and their joint share: branch 2 at q = (1/5, 0, 0), ×6, 28 cm⁻¹, 3.3 km/s, 0.56 ps, 3.3%; branch 6 at q = (1/5, 0, 1/3), ×6, 53 cm⁻¹, 4.4 km/s, 0.35 ps, 2.8%; branch 2 at q = (0, 1/5, 1/3), ×6, 30 cm⁻¹, 3.0 km/s, 0.72 ps, 2.7%; branch 6 at q = (1/5, 0, 0), ×6, 50 cm⁻¹, 5.3 km/s, 0.14 ps, 2.1%; branch 99 at q = (1/5, 0, 1/3), ×6, 454 cm⁻¹, 7.1 km/s, 0.16 ps, 2.1%; branch 99 at q = (0, 1/5, 1/3), ×6, 456 cm⁻¹, 7.2 km/s, 0.14 ps, 1.9%; branch 1 at q = (0, 0, 1/3), ×2, 17 cm⁻¹, 3.3 km/s, 1.7 ps, 1.8%; branch 2 at q = (0, 0, 1/3), ×2, 17 cm⁻¹, 3.3 km/s, 1.7 ps, 1.8%. The modes nearest Γ also stand for the longer waves that the mesh misses, so their shares, and those of the lowest frequencies, depend on the mesh. The four-phonon rates are sampled at random, so the lifetime and share of a mode that is scattered mostly that way can be far off.", "It would be 12% higher without four-phonon scattering, the same with one isotope of each element, and the same by relaxation times. Tunnelling between modes gives 92% of it, or 0.80 W/(m K), which is left out of the shares of the heat above. In grains of 100 nm, whose walls scatter every phonon, it is 0.88 W/(m K), or 100% as much. That includes 0.80 W/(m K) of tunnelling, which was calculated again with the walls' scattering added to the modes' widths. Of the heat in those grains, tunnelling aside, half is carried below 212 cm⁻¹ and nine tenths below 482, and the lowest three branches carry 16%. With tunnelling, the conductivity within such a grain is 0.84 W/(m K) along a, 0.84 along b and 0.96 along c. Tunnelling isn't calculated again for the mean values without four-phonon scattering and with one isotope of each element, but is held at 0.80 W/(m K).", "By the fitted force constants, the lowest optical mode at Γ is 22 cm⁻¹, moving the atoms mostly perpendicular to c, with 93% of its kinetic energy on O (58% on O1 and 35% on O2); and the lowest mode of the waves that double the cell, at q = (0, 1/2, 1), is 43 cm⁻¹, with 62% of its kinetic energy on O (52% on O2 and 10% on O1), 16% on Na (13% on Na2) and 13% on Hf. Under 40 cm⁻¹ the fit can be off by tens of cm⁻¹, and can hide a weak instability. A mode can be low because its atoms are heavy, so these shares needn't show which atom is held most loosely.", "At 600 K its phonons are strongly damped. Heat then also shifts their frequencies, which is left out, and can change the value by a third or more. The widths and the four-phonon share may be too high, and the conductivity too low, since the crystal has stiff bonds, with phonons up to 957 cm⁻¹, and where such bonds swing, as in a molecular ion, this method can overstate four-phonon scattering.", "In its harmonic spectrum, by frozen waves, a mode at Γ or on the zone's boundary is too soft, beside the calculation's noise, to be sure of its frequency or that it's real."]}, "run_times": {"this_property": ["Drawing of randomly displaced supercells: 5 s on 4 vCPUs (AMD EPYC).", "r²SCAN single point, 38 runs: from 8 s (126 atoms, 2 k-points) to 81 s (210 atoms, 4 k-points) on 16 vCPUs, summing to 27 min.", "r²SCAN DFPT permittivity and Born charges with their ground state (42 atoms, 16 k-points, further k-points of its own for the field's response): 22 s on 16 vCPUs (AMD EPYC).", "phono3py and FourPhonon, phonon Boltzmann transport with three-phonon scattering and randomly sampled four-phonon processes, after a fit of force constants to given forces (42 atoms, 225 three-phonon q-points): 7.3 min on 16 vCPUs (AMD EPYC).", "Together these used 9.3 vCPU-hours."]}}